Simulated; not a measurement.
{"formula": "CsBiO2", "space_group": "C2/c", "property": "Seebeck coefficient against doping and temperature", "of": {"carriers": "holes"}, "method": {"name": "Boltzmann equation at a constant relaxation time, on r²SCAN's bands with spin–orbit coupling", "program": "The DFT code and BoltzTraP2 26.3.1", "known_error": "In our only tests with gaps over 1 eV in r²SCAN, on three oxides and TiCoSb, whose gaps reach 2.2 eV, it fell short of all 14 measured coefficients, typically by a third."}, "notes": ["BoltzTraP2 interpolated the bands from 213 k-points that symmetry leaves distinct, and misses further points near the edges by about 1 meV.", "Each mass is that of one parabolic band with as many holes and the same conductivity or Seebeck coefficient.", "The values without an axis are for grains of all orientations side by side. In so low a symmetry the axes are the conductivity's principal ones, which are found anew at each doping and temperature.", "While one sign of carrier conducts, the coefficient depends on how the relaxation time changes with energy, and not on its length. The second set of values has scattering in proportion to the density of states, which in doped crystals missed measurements by more, nearly always falling short, and sometimes had the wrong sign.", "Doping only moves the Fermi level in the static crystal's bands, which is crude at 10²¹ per cm³. Phonon drag and polarons are left out, and whether the crystal can be so doped or so heated isn't calculated."], "caution": "Some of these results are doubtful; see the notes after them.", "values": {"net_doping_per_cm3": [1e+18, 1e+19, 1e+20, 1e+21], "seebeck_coefficient_microvolt_per_K": {"300 K": [697, 499, 303, 125], "600 K": [767, 569, 371, 174], "900 K": [794, 596, 397, 197]}, "seebeck_coefficient_with_scattering_by_density_of_states_microvolt_per_K": {"300 K": [642, 444, 253, 107], "600 K": [757, 559, 363, 185], "900 K": [805, 607, 409, 216]}, "seebeck_coefficient_by_axis_microvolt_per_K": {"best conducting": {"300 K": [700, 502, 306, 130], "600 K": [775, 576, 378, 183], "900 K": [802, 604, 405, 205]}, "second": {"300 K": [685, 486, 290, 103], "600 K": [735, 537, 338, 136], "900 K": [754, 555, 356, 152]}, "third": {"300 K": [693, 495, 298, 109], "600 K": [742, 544, 345, 141], "900 K": [761, 563, 364, 159]}}, "conductivity_over_relaxation_time_1e18_per_ohm_m_s": {"300 K": [0.0088, 0.088, 0.87, 8.1], "600 K": [0.0079, 0.079, 0.79, 7.5], "900 K": [0.0073, 0.073, 0.73, 7.0]}, "conductivity_over_relaxation_time_by_axis_1e18_per_ohm_m_s": {"best conducting": {"300 K": [0.02, 0.2, 2.0, 19], "600 K": [0.019, 0.19, 1.9, 18], "900 K": [0.018, 0.18, 1.8, 18]}, "second": {"300 K": [0.0043, 0.043, 0.42, 3.6], "600 K": [0.0032, 0.032, 0.32, 2.8], "900 K": [0.0025, 0.025, 0.25, 2.2]}, "third": {"300 K": [0.0021, 0.021, 0.2, 1.8], "600 K": [0.0017, 0.017, 0.16, 1.4], "900 K": [0.0013, 0.013, 0.13, 1.2]}}, "fermi_level_below_the_valence_band_top_eV": {"300 K": [-0.14, -0.08, -0.02, 0.06], "600 K": [-0.34, -0.23, -0.1, 0.04], "900 K": [-0.56, -0.38, -0.2, 0.0]}, "conductivity_mass_in_electron_masses": {"300 K": [3.2, 3.2, 3.2, 3.5], "600 K": [3.6, 3.6, 3.6, 3.7], "900 K": [3.9, 3.9, 3.9, 4.0]}, "seebeck_mass_in_electron_masses": {"300 K": [4.8, 4.8, 4.8, 4.7], "600 K": [4.2, 4.2, 4.1, 3.8], "900 K": [3.4, 3.4, 3.4, 3.1]}, "highest_power_factor_over_relaxation_time_1e10_W_per_m_K2_s": {"300 K": 13, "600 K": 23, "900 K": 27}, "doping_at_that_power_factor_per_cm3": {"300 K": 7e+20, "600 K": 1e+21, "900 K": 1e+21}, "seebeck_coefficient_at_that_power_factor_microvolt_per_K": {"300 K": 152, "600 K": 178, "900 K": 197}, "gap_of_these_bands_eV": 2.65}, "structure": {"cell": {"a": 8.308, "b": 9.403, "c": 5.976, "beta": 122.69}, "sites": [["Cs", "4e", 0, 0.1417, 0.25], ["Bi", "4e", 0, 0.5869, 0.25], ["O", "8f", 0.1752, 0.4469, 0.208]], "relaxed_in": "r²SCAN", "starting_structure": "a calculated one from the Materials Project"}, "ground_state": {"method": "r²SCAN", "program": "dft", "energy_above_hull_meV_per_atom": 0, "magnetic_order": "none"}, "notes_on_the_results": {"notes": ["The bands have a gap of 2.65 eV, against a gap of 2.74 eV without spin–orbit coupling.", "Within 0.3 eV of their top, the valence bands have maxima at the zone-boundary point k = (0, 1, 0) (one valley). Here k is in the reciprocal axes of the conventional cell. Valleys with a barrier of under 15 meV between them count as one.", "The highest power factor is sought among the dopings of 10¹⁷ to 10²¹ per cm³ that give the coefficient the carriers' own sign, and leave the Fermi level within 0.5 eV of the gap. At 900 K it is still rising at one of those limits.", "The remaining notes are on the crystal's structure and ground state.", "Without spin–orbit coupling, a wide gap in r²SCAN of an oxide of Bi is typically within about 10% of the measured edge of absorption."]}, "run_times": {"this_property": ["r²SCAN+SOC single point with band energies, 2 runs (8 atoms, 48 k-points): 14 s (bands at 72 k-points) and 30 s (bands at 169 k-points) on 16 vCPUs (AMD EPYC).", "BoltzTraP2, band interpolation and Boltzmann transport (8 atoms, 9 bands, 213 irreducible k-points): 4 s on 4 vCPUs (AMD EPYC).", "BoltzTraP2, band interpolation and search for valleys (8 atoms, 9 bands, 213 irreducible k-points): 2 s on 4 vCPUs (AMD EPYC).", "Together these used 12 vCPU-minutes."]}}